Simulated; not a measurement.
{"formula": "Zn4MnSe4S", "space_group": "Imm2", "property": "refractive index and optical absorption", "method": {"name": "r²SCAN by independent particles, moved to HSE06's gap, without excitons, local fields, phonons or spin–orbit coupling", "program": "dft", "known_error": "We have no test on magnets, and in our tests on 54 other crystals with direct gaps over 1.2 eV, it missed the refractive index measured below the gap by 3% on average."}, "notes": ["In a magnet one shift for all transitions is crude, and those within an ion's own shell, which colour many such crystals, are missing.", "The onsets share the error of HSE06's gap. In our tests on eight chalcogenides of divalent manganese, HSE06 missed the measured gap by 0.3 eV on average, and was about 1 eV too narrow in the one oxide.", "The remaining notes are on the crystal's structure and ground state.", "r²SCAN can choose the wrong magnetic order, or give one to a crystal that really has none."], "caution": "The crystal's structure or ground state is in some doubt; see the notes after the results.", "structure": {"cell": {"a": 3.992, "b": 19.918, "c": 5.66}, "sites": [["Zn", "4d", 0, 0.2011, 0], ["Zn", "4d", 0, 0.4024, 0.0028], ["Mn", "2a", 0, 0, 0.0317], ["Se", "4d", 0, 0.1, 0.7536], ["Se", "4d", 0, 0.3017, 0.7516], ["S", "2b", 0, 0.5, 0.7696]], "relaxed_in": "r²SCAN", "starting_structure": "a calculated one, made by putting other elements into a structure from the Materials Project or the Crystallography Open Database and relaxing it with the learned potential PET-OMat"}, "values": {"refractive_index_at_long_wavelengths": 2.42, "electronic_permittivity": 5.85, "refractive_index_at_589_nm": 2.57, "refractive_index_at_589_nm_by_polarisation": {"along a": 2.58, "along b": 2.55, "along c": 2.57}, "birefringence_at_long_wavelengths": 0.021, "birefringence_at_589_nm": 0.026, "abbe_number": null, "onset_of_direct_absorption_at_1_per_μm_eV": 2.78, "onset_above_band_gap_eV": 0.09, "onset_of_direct_absorption_at_10_per_μm_eV": 3.8, "direct_absorption_at_589_nm_per_μm": 0, "efficiency_of_an_ideal_solar_cell_0.5_μm_thick_by_direct_absorption_percent": 7.6}, "ground_state": {"method": "r²SCAN", "program": "dft", "energy_above_hull_meV_per_atom": 13, "magnetic_order": "antiferromagnetic"}, "notes_on_the_results": {"notes": ["Every transition is moved up by 0.63 eV, which makes the least direct gap 2.69 eV, as in HSE06. That is also its band gap.", "The transition across r²SCAN's least direct gap is allowed: its Kane energy 2|p|²/m is 2.85 eV, as a mean over polarisations (0.03 along a, 8.5 along b and 0.00 along c). Another strong transition lies only 0.10 eV higher, and isn't counted.", "Some polarisation reaches 1 per μm at 2.71 eV, and at 2.82 eV all of them do, a spread of 0.10 eV. By axis, it is first reached at 2.79 eV along a, 2.71 eV along b and 2.82 eV along c.", "Up to 10 eV, the mean ε₂, smoothed, has a peak of 11 at 6.9 eV.", "The mean index rises by 0.1422 from 656 to 486 nm, for an Abbe number of 11.0, which doesn't count, since the crystal absorbs at or near those wavelengths.", "Sunlight (AM1.5G) offers 4.1 mA/cm² above the band gap of 2.69 eV, of which a film 500 nm thick on a mirror, with no reflection at its front, absorbs 3.4. With only the radiative loss of a perfect absorber with that gap, a film's efficiency would be 7.6%.", "The remaining notes are on the crystal's structure and ground state.", "Without a U, the gap in r²SCAN of a compound with moments on an open d shell can be several times too narrow."]}, "run_times": {"this_property": ["HSE06 single point with band energies (20 atoms, 25 k-points, bands at 5 k-points, spin-polarised): 3.7 min on 16 vCPUs (AMD EPYC).", "r²SCAN single point with independent-particle optics, 2 runs (20 atoms, 100 k-points, spin-polarised): 54 s (1 k-point for the optics, 44 empty bands) and 35 min (94 empty bands) on 16 vCPUs (AMD EPYC).", "Together these used 10 vCPU-hours."]}}